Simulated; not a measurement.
{"formula": "Ba(BF4)2", "space_group": "C2/m", "property": "point defect", "of": {"defect": "La on Ba's site"}, "method": {"name": "r²SCAN supercell at one k-point, searched from several starting structures in PBEsol, corrected for its size, and set against HSE06's band edges", "program": "VASP 6.6.1, with our DFT code for the band edges and the permittivity, and pydefect 0.10.1 for the correction", "known_error": "Twenty donors' levels were 0.15 eV from measured ones on average, but the seven deeper than 0.1 eV were 0.4 off and the worst 1.4; formation energies were 0.5 eV off for Schottky and Frenkel pairs, nearly all in halides, and a like calculation of neutral oxygen vacancies was 0.8 eV off."}, "notes": ["Charges from +1 to −3 were calculated, in a supercell of 55 atoms whose images lie 9.5 Å apart. There, at one mean-value k-point, away from Γ, VASP relaxed 19 defect structures with PBEsol, and then, with r²SCAN, the best at each charge that the defect held. A relaxation stops, often at its first step in the second functional, once it is predicted to gain under 4 meV more in the first or 8 meV in the second, and that gain is counted. One that runs out of steps may have up to 50 meV left. The size correction (after Kumagai and Oba) uses a static permittivity of 5.1 to 7.6 by axis.", "Only the nearest neighbours are listed, so longer bonds may be left out.", "The remaining notes are on the crystal's structure and ground state.", "The gap of a halide in r²SCAN is typically 25 to 35% too narrow, by our tests."], "caution": "Some of these results are doubtful; see the notes after them.", "values": {"stable_charges": null, "transition_levels": null}, "structure": {"cell": {"a": 12.531, "b": 5.024, "c": 4.746, "beta": 111.95}, "sites": [["Ba", "2a", 0, 0, 0], ["B", "4i", 0.3481, 0, 0.2873], ["F", "4i", 0.2293, 0, 0.1421], ["F", "4i", 0.4004, 0, 0.0686], ["F", "8j", 0.1153, 0.2711, 0.5345]], "relaxed_in": "r²SCAN", "starting_structure": "a measured one from the Crystallography Open Database"}, "ground_state": {"method": "r²SCAN", "program": "our DFT code", "energy_above_hull_meV_per_atom": 0, "magnetic_order": "none"}, "notes_on_the_results": {"notes": ["The band edges are HSE06's, by our DFT code, 10.6 eV apart. Aligned by the mean electrostatic potential, HSE06's valence-band top lies 1.16 eV below r²SCAN's, and its conduction-band bottom 0.30 eV above r²SCAN's, whose gap is 9.16 eV with the supercell's settings. Unless it is said below, a deep level stays put while those edges move, so its depth changes by that edge's shift.", "The defect's levels aren't settled, since at a charge of 0 and −1 a run didn't finish or didn't settle, and at a charge of −2 and −3 the whole cell rearranged. Started from the same rearrangement, the perfect supercell gains nothing that matters in PBEsol, so the rearrangement is the defect's own, and reaches too far for this cell.", "The study goes on without counting those runs of the defect, so none of the numbers below is settled. That leaves no calculated state at a charge of −2 and −3, though one there may be stable. It may lie far lower, so any formation energy below may be far too high, and any charge beyond those that were calculated is a guess. As the Fermi level rises through the gap, the defect's charge goes from +1 to 0, then −1. (+1/0) lies 8.34 eV above the valence-band top and 2.29 eV below the conduction-band bottom. (0/−1) lies 10.34 eV above the valence-band top and 0.29 eV below the conduction-band bottom. A missing state could only deepen the donor level.", "At a charge of +1, it has 10 F at 2.54 to 2.60 Å, where Ba had 10 F at 2.69 to 2.88 Å. At a charge of 0, with one unpaired electron and 92% of the atoms' spin on one La, it has 10 F at 2.61 to 2.73 Å, where Ba had 10 F at 2.69 to 2.88 Å. At a charge of −1, it has 10 F at 2.67 to 2.79 Å, where Ba had 10 F at 2.69 to 2.88 Å.", "Formation energy, not settled: −0.56 eV with the Fermi level in mid-gap (−5.87 eV at the valence-band top and 2.17 eV at the conduction-band bottom), under the conditions of growth that favour the defect most, with chemical potentials, counted from the elements at 0 K, of −5.73 eV for La and −5.72 eV for Ba, in equilibrium with elemental B, solid LaF₃ from the Materials Project and solid La(BF₄)₃ (structure by analogy). Where the energy is below zero, the defect would form until it had moved the Fermi level.", "At a charge of 0 the defect can capture a hole from the valence-band top, which frees 8.34 eV. Its luminescence isn't settled, since its levels aren't, so these numbers are only for information. The atoms then move, by 4.0 amu^½ Å in mass-weighted distance, and give 1.33 eV to phonons, so the emission peaks at 7.01 eV. Of that relaxation, 0.74 eV is the correction for the cell's size, mostly for the ions' polarisation beyond it. The motion and its forces are only those within the cell. By the forces that set off that motion, the phonons' mean energy is 72 meV, and so the Huang–Rhys factor is 19. That makes the band 0.73 eV wide at half its height in the cold, and 0.77 eV at 300 K. The two states' parabolas cross 9.3 eV up, which is the classical barrier to capture without light. Any error in HSE06's gap passes into these energies.", "At a charge of 0, −1, −2 and −3 at least one starting structure didn't settle, or rearranged the whole cell, and is left out. Where La has a partly filled d or f shell, its levels are less sure, since r²SCAN misplaces such a shell.", "These further numbers aren't settled. States at a charge of −2 and −3 aren't counted, since the whole cell rearranged. If they are counted, then by r²SCAN's own states, at +1, 0, −1, −2 and −3, (−1/−2) lies 0.20 eV below the conduction-band bottom, and the uncounted state at a charge of −3 misses being stable by 1.07 eV."]}, "run_times": {"this_property": ["Our DFT code, r²SCAN single point (11 atoms, 64 k-points): 7 s on 4 vCPUs (AMD EPYC).", "Our DFT code, HSE06 single point with band energies (11 atoms, 32 k-points, bands at 1 k-point): 20 s on 16 vCPUs (AMD EPYC).", "Our DFT code, r²SCAN single point with band energies (11 atoms, 147 k-points, bands at 4 k-points): 12 s on 4 vCPUs (AMD EPYC).", "Our DFT code, r²SCAN DFPT Γ-point phonons, permittivity and Born charges with their ground state (11 atoms, 64 k-points, further k-points of its own for the field's response): 14 s on 16 vCPUs (AMD EPYC).", "pydefect, finite-size charge corrections, 18 runs: 2 to 4 s each on 4 vCPUs, summing to 40 s.", "Its runs, timed or not, include those on the perfect crystal, and any on an element, but not those behind its hull of competing phases."]}}